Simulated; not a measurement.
{"film": "amorphous In–Ga–Zn oxide (In:Ga:Zn = 1:3:2)", "defect": "one added H", "method": "Plane-wave PAW DFT in VASP 6.6.1, with the potentials In_d, Ga_d_GW, Zn, O and H, at 450 eV, in a periodic amorphous cell of about 72 metal atoms, made self-consistent at the one k-point (¼, ¼, ¼). Each run begins with a rough one in PBEsol, which in a charged cell gives a BRMIX warning, as it starts from neutral atoms. Every run is a single point at a structure that r²SCAN relaxed in our DFT code, in a cell that a learned potential had quenched. A defect's structure is a minimum from a search about one site. It needn't be the lowest there, nor its charge the stable one. The cell has one defect for about 100 O, and a uniform background cancels any charge. Its O are matched to the perfect film's by the least movement, which also names any vacant site, and a distance from the defect is from the nearest of that site and its H. The O K edge is the absorption of X-rays by one O's 1s electron, in the dipole approximation, as the mean of three polarisations. The cell is made self-consistent, without spin, with a whole 1s electron or half of one taken from that O and from the cell, in the meta-GGA r²SCAN or LAK. With that density held, the empty levels are found at four special k-points. A line's energy is its level, plus the cost in total energy of the whole hole in the same functional, plus one constant for each method, which puts crystalline ZnO's highest peak at 537.6 eV, the median of seven published spectra, which span 1.1 eV. Lines are Gaussians, 1 eV wide at half height, and there are no vibrations or excitations of a second electron. Everything is for 528 to 548 eV. The edge is where the cross-section first reaches 0.25 Mb, the mean energy is weighted by it, and a peak is a maximum that stands out by 3% of the highest. An initial-state shift is the depth of r²SCAN's 1s level with no hole, less the mean in the perfect cell. For that, the levels of the half of the atoms that lie furthest from the defect are aligned with the perfect cell's. The O is the hydroxyl's, or at a vacancy the one within 4 Å whose level the vacancy changes most, up or down. It's compared with the O at the same site of the perfect film. A film's spectrum would be the mean over all its O. The initial-state shifts aren't corrected for the charged defect's periodic images or background. In, Ga and Zn count as bonded to O within 2.65, 2.35 and 2.5 Å, and to H within 2.45, 2.2 and 2.25, and H to O within 1.3.", "film's_making": "The film is modelled by 8 cubic, periodic and stoichiometric cells of 168 atoms, with no surface and no hydrogen of their own. A learned potential cooled each from a melt, at 10 K/ps from 1,900 to 700 K, at no pressure. r²SCAN relaxed the cells to zero pressure, though a cube keeps a shear stress of about 1 GPa, and aged them: it put a vacancy (neutral, and +2) or a proton at each O, or a hydride beside each metal atom, relaxed, undid that and relaxed again, and kept any form that was over 0.04 eV lower with no O–O or metal–metal bond. A wider search can still find lower ones. A sputtered or ALD film isn't made so, and its structure may differ.", "known_errors": "At three sites in r²SCAN with a whole hole, a 3×3×3 mesh in place of the four k-points changed the cross-section by 1% on average, and moved the edge and peaks by at most 0.1 eV, though a faint peak can come or go. No larger cell was tried, and no second code has repeated a spectrum.", "lab_check": "Six measured peaks of crystalline β-Ga₂O₃, In₂O₃ and Mg(OH)₂ were compared with our nearest ones. On the scale that we had fixed beforehand, from the highest peaks of ZnO and MgO, r²SCAN's with a whole hole were 1.0 eV off on average, or 30% of the peaks' spacing, which misses our bar of 15%. That matched different peaks of MgO, so after seeing the spectra we set the scale here on ZnO alone. On it the miss is 0.5 eV (15%) with a whole hole in either functional, which is no fresh test. Half a hole does as well on the oxides, but gives no separate first peak in the hydroxide. The heights weren't checked, and we found no measured spectrum of a film like these or of a defect.", "series": "O K edges: added H atoms in amorphous In–Ga–Zn oxide (In:Ga:Zn = 1:3:2)", "cell": {"name": "cell 6, site 134", "atoms_with_no_defect": "In12 Ga36 Zn24 O96", "side_Å": 12.77, "film's_density_g/cm³": 5.48}, "charge": "+1", "hydrogen_is": "a hydroxyl", "atoms_within_4_Å_of_the_defect_or_described_below,_by_their_numbers_in_this_cell,_xyz_in_Å": "H 168: 0.00 0.00 0.00; O 99: 0.52 -0.68 -0.47; O 97: -0.71 1.98 0.47; O 139: -0.22 -1.06 2.11; Ga 12: 1.41 -0.09 -2.00; In 6: 1.29 -2.01 1.10; Ga 22: -0.80 2.17 -1.34; O 166: 0.87 1.67 -2.03; O 147: -2.03 0.83 -1.84; Zn 51: 1.18 2.38 1.10; O 134: -2.72 -0.02 1.10; Ga 16: -1.98 -1.40 2.04; Ga 15: -3.23 0.13 -0.65; O 77: 2.75 1.26 1.60; Ga 38: -2.03 2.54 1.71; O 110: 2.63 -2.55 -0.33; Zn 59: -0.28 -2.60 -2.59; O 141: 0.96 -1.27 -3.33", "O": "atom 99", "is": "a hydroxyl's O", "neighbours_(and_how_many_O_each_metal_has)": "Ga at 1.87 Å (4 O), In at 2.20 Å (5 O); H at 0.975 Å", "from_the_defect_Å": 0.97, "in_the_perfect_film": "Ga at 1.83 Å (4 O), Zn at 2.03 Å (5 O), In at 2.14 Å (5 O)", "moved_from_there_Å": 0.73, "initial-state_shift_in_r²SCAN_eV": 0.96, "of_which_the_change_from_the_perfect_film_eV": 1.42, "absorption_in_the_perfect_film": {"cross-section_in_Mb_at_every_0.5_eV_from_528_eV": {"r²SCAN, whole hole": "0.00 0.00 0.00 0.00 0.00 0.03 0.10 0.25 0.46 0.66 0.84 0.94 0.86 0.73 0.73 0.79 0.79 0.80 0.79 0.68 0.61 0.59 0.52 0.46 0.48 0.55 0.61 0.59 0.54 0.50 0.46 0.44 0.45 0.43 0.35 0.29 0.26 0.24 0.23 0.23 0.23", "r²SCAN, half a hole": "0.00 0.00 0.00 0.00 0.01 0.05 0.13 0.26 0.41 0.56 0.75 0.87 0.85 0.87 0.95 0.92 0.84 0.88 0.91 0.85 0.82 0.77 0.66 0.59 0.62 0.69 0.73 0.72 0.70 0.66 0.62 0.59 0.56 0.48 0.41 0.36 0.31 0.28 0.26 0.25 0.26", "LAK, whole hole": "0.00 0.00 0.00 0.00 0.01 0.04 0.12 0.28 0.50 0.69 0.85 0.91 0.81 0.70 0.69 0.75 0.77 0.80 0.78 0.68 0.61 0.56 0.49 0.43 0.45 0.53 0.60 0.58 0.52 0.48 0.46 0.45 0.46 0.41 0.33 0.28 0.25 0.23 0.23 0.22 0.22"}, "peaks_in_eV_(and_Mb)": {"r²SCAN, whole hole": "533.5 (0.94), 536.7 (0.81), 541.1 (0.62)", "r²SCAN, half a hole": "533.6 (0.88), 535.1 (0.96), 536.8 (0.92), 541.1 (0.73)", "LAK, whole hole": "533.4 (0.91), 536.7 (0.80), 541.1 (0.60)"}, "edge_eV": {"r²SCAN, whole hole": 531.5, "r²SCAN, half a hole": 531.46, "LAK, whole hole": 531.43}, "mean_energy_eV": {"r²SCAN, whole hole": 538.27, "r²SCAN, half a hole": 538.59, "LAK, whole hole": 538.22}}, "absorption_with_the_defect": {"cross-section_in_Mb_at_every_0.5_eV_from_528_eV": {"r²SCAN, whole hole": "0.00 0.00 0.00 0.00 0.00 0.00 0.00 0.00 0.00 0.01 0.04 0.14 0.33 0.57 0.84 1.11 1.28 1.42 1.56 1.37 0.96 0.66 0.60 0.71 0.68 0.57 0.52 0.47 0.42 0.43 0.45 0.42 0.43 0.46 0.44 0.41 0.45 0.46 0.44 0.40 0.34", "r²SCAN, half a hole": "0.00 0.00 0.00 0.00 0.00 0.00 0.00 0.00 0.00 0.02 0.06 0.15 0.27 0.41 0.59 0.72 0.75 0.83 1.05 1.30 1.34 1.06 0.94 1.10 1.09 0.93 0.76 0.64 0.57 0.58 0.56 0.54 0.55 0.53 0.50 0.52 0.55 0.54 0.52 0.44 0.38", "LAK, whole hole": "0.00 0.00 0.00 0.00 0.00 0.00 0.00 0.00 0.00 0.01 0.04 0.13 0.33 0.59 0.87 1.15 1.36 1.49 1.48 1.23 0.91 0.66 0.56 0.65 0.66 0.57 0.51 0.47 0.43 0.43 0.45 0.43 0.42 0.45 0.43 0.40 0.43 0.45 0.42 0.38 0.34"}, "peaks_in_eV_(and_Mb)": {"r²SCAN, whole hole": "537.0 (1.56), 539.7 (0.72), 546.4 (0.46)", "r²SCAN, half a hole": "537.8 (1.37), 539.7 (1.13), 546.0 (0.55)", "LAK, whole hole": "536.7 (1.51), 539.8 (0.68), 546.4 (0.45)"}, "edge_eV": {"r²SCAN, whole hole": 533.82, "r²SCAN, half a hole": 533.92, "LAK, whole hole": 533.83}, "mean_energy_eV": {"r²SCAN, whole hole": 539.49, "r²SCAN, half a hole": 540.2, "LAK, whole hole": 539.44}}, "change_from_the_perfect_film_eV": {"edge": {"r²SCAN, whole hole": 2.31, "r²SCAN, half a hole": 2.46, "LAK, whole hole": 2.4}, "mean energy": {"r²SCAN, whole hole": 1.22, "r²SCAN, half a hole": 1.61, "LAK, whole hole": 1.22}}, "run_times": ["r²SCAN ground state, with core levels and field gradients, in VASP, 2 runs (168 to 169 atoms): 783 to 1,169 s each on 16 vCPUs (AMD EPYC).", "r²SCAN single point with a core hole, and its absorption at that density, in VASP, 2 runs (168 to 169 atoms): 1,724 to 2,910 s each on 16 vCPUs (AMD EPYC).", "r²SCAN single point with half a core hole, and its absorption at that density, in VASP, 2 runs (168 to 169 atoms): 2,350 to 2,709 s each on 16 vCPUs (AMD EPYC).", "LAK single point with a core hole, and its absorption at that density, in VASP, 2 runs (168 to 169 atoms): 1,870 to 3,132 s each on 16 vCPUs (AMD EPYC, Intel Xeon).", "LAK ground state, with core levels and field gradients, in VASP, 2 runs (168 to 169 atoms): 613 to 1,249 s each on 16 vCPUs (AMD EPYC, Intel Xeon)."]}